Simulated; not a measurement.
{"formula": "Co2IrSi", "space_group": "F-43m", "property": "relaxed structure and formation energy", "method": {"name": "r²SCAN", "program": "dft", "known_error": "On magnetic metals in our tests, it missed measured formation enthalpies by 0.08 eV per atom and volumes by 2% on average. Its competing phases and elements may have used any of our builds. Put on one zero, their energies agreed within 0.13 meV per atom in nine of ten, but about one magnetic run in fifty ended in another state."}, "notes": ["A learned potential took the relaxation's first steps, and DFT finished it. No distortion of lower symmetry was looked for, except any that an order of spins or orbitals brings, so the crystal may be unstable against one.", "The values with spin–orbit coupling rest on a further run, with no atom moved and the spins started along c. All the others leave it out.", "The hull is built from a list of measured and predicted phases of these elements, in the same method. Most of those were relaxed by a learned potential and then loosely by DFT, which in a few left the potential's cell as it was.", "In our tests the cohesive energies of 22 transition metals missed by 0.4 eV per atom on average, and a compound carries its elements' errors in proportion.", "The states at the Fermi level are averaged over about 0.1 eV.", "A label such as Co1 counts that element's sites, in the structure's order.", "The formation energy is relative to ferromagnetic fcc Co (lower in r²SCAN than its usual form), fcc Ir and diamond Si.", "Our list of phases has no other structure of this formula, so none was compared.", "r²SCAN puts the magnetic metals Cr, Fe and Co too low in energy beside many of their compounds, so one that has been made can seem unstable, most of all where that element is among its competing phases. In our tests, the formation energies of CoSb, Co₂P, Zr₂Co, HfCo₂, FeGe, FeSi and Cr₃Si lay about 0.1 to 0.2 eV per atom above measured ones, but those of Pt's alloys with Cr or Fe (CrPt₃, FePt, FePt₃ and Fe₃Pt) lay about as far below.", "r²SCAN can give a metal moments that are too large, or that the real one lacks, and can choose the wrong order."], "caution": "Some of these results are doubtful; see the notes after them.", "structure": {"cell": {"a": 5.752}, "sites": [["Co", "4a", 0, 0, 0], ["Co", "4c", 0.25, 0.25, 0.25], ["Ir", "4b", 0.5, 0.5, 0.5], ["Si", "4d", 0.75, 0.75, 0.75]], "relaxed_in": "r²SCAN", "before_relaxation": {"source": "a calculated one from the Alexandria database", "space_group": "I-4m2", "cell": {"a": 3.712, "c": 6.931}, "sites": [["Co", "2a", 0, 0, 0], ["Co", "2c", 0, 0.5, 0.25], ["Ir", "2b", 0, 0, 0.5], ["Si", "2d", 0, 0.5, 0.75]]}}, "values": {"formation_energy_eV_per_atom": -0.29, "energy_above_hull_meV_per_atom": 76, "cohesive_energy_eV_per_atom": 5.6, "band_gap_eV": 0.0, "states_at_fermi_level_per_eV_per_atom": 0.56, "unenhanced_sommerfeld_coefficient_mJ_per_K2_per_mol_of_atoms": 1.32, "density_g_per_cm3": 11.8, "volume_Å3_per_atom": 11.9, "magnetic_order": "ferromagnetic", "kind_of_order_is_decided_in_this_method": true, "net_moment_μB_per_formula_unit": 3.23, "formation_energy_with_spin_orbit_eV_per_atom": -0.281, "band_gap_with_spin_orbit_eV": 0.0, "states_at_fermi_level_with_spin_orbit_per_eV_per_atom": 0.54, "dimensions_of_bonding": 3, "is_polar": false, "nearest_neighbours_Å": {"Co–Co": 2.49, "Co–Ir": 2.49, "Co–Si": 2.49}, "neighbours": {"Co1": "4 Co at 2.49 Å, 4 Si at 2.49 Å and 6 Ir at 2.88 Å", "Co2": "4 Ir at 2.49 Å, 4 Co at 2.49 Å and 6 Si at 2.88 Å", "Ir": "10 Co (4 at 2.49 and 6 at 2.88 Å) and 4 Si at 2.49 Å", "Si": "10 Co (4 at 2.49 and 6 at 2.88 Å) and 4 Ir at 2.49 Å"}, "lowest_mixture_of_other_formulas": [{"formula": "IrSi", "space_group": "Pnma", "share_of_atoms": 0.5, "formation_energy_eV_per_atom": -0.731, "structure_is_from": "the Materials Project"}, {"formula": "Co", "share_of_atoms": 0.5}], "energy_above_that_mixture_meV_per_atom": 76}, "notes_on_the_results": {"notes": ["The crystal's relaxation moved far from the starting structure.", "The crystal's relaxation began in space group I-4m2 with 4 atoms in the primitive cell, and ended within 0.03 Å of the higher symmetry of space group F-43m."]}, "run_times": {"relaxation_and_ground_state": ["The learned potential PET-OMat, first guess at the structure, which DFT may not use (4 atoms): 9 s on 4 vCPUs (AMD EPYC).", "r²SCAN single point, 13 runs: from 8 s (4 atoms, 800 k-points, light settings) to 54 s (16 atoms, 200 k-points, spin-polarised, light settings) on 4 vCPUs, summing to 4.8 min.", "r²SCAN single point, 8 runs (spin-polarised): from 6 s (8 atoms, 500 k-points, light settings) to 65 s (16 atoms, 256 k-points, light settings) on 16 vCPUs, summing to 2.5 min.", "r²SCAN relaxation (4 atoms, 800 k-points, spin-polarised, 6 steps): 26 s on 4 vCPUs (Intel Xeon).", "r²SCAN relaxation, 6 runs (spin-polarised): from 22 s (8 atoms, 405 k-points, 6 steps) to 66 s (8 atoms, 900 k-points, 6 steps) on 16 vCPUs, summing to 3.5 min.", "r²SCAN single point, 2 runs (4 atoms, 800 k-points, spin-polarised, light settings): 2.1 min each on 4 vCPUs (Intel Xeon).", "r²SCAN single point (8 atoms, 980 k-points, spin-polarised): 95 s on 16 vCPUs (AMD EPYC).", "r²SCAN relaxation, 3 runs (8 atoms, spin-polarised): from 4.8 min (405 k-points, 8 steps) to 17 min (450 k-points, 20 steps) on 16 vCPUs (Intel Xeon), summing to 27 min.", "r²SCAN single point with band energies (4 atoms, 4,500 k-points, bands at 349 k-points, spin-polarised): 13 s on 16 vCPUs (AMD EPYC).", "r²SCAN single point with band energies (4 atoms, 4,500 k-points, bands at 54 k-points, spin-polarised): 51 s on 4 vCPUs (Intel Xeon).", "r²SCAN single point with density of states (4 atoms, 14×14×14 k-mesh, spin-polarised): 51 s on 4 vCPUs (Intel Xeon).", "r²SCAN+SOC single point with density of states (4 atoms, 14×14×14 k-mesh): 82 s on 16 vCPUs (Intel Xeon).", "Together these used 10 vCPU-hours."]}}